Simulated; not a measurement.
{"formula": "Ba2YbTaO6", "space_group": "Fm-3m", "property": "relaxed structure and ground state", "method": {"name": "r²SCAN0", "program": "dft", "in_general": "The crystal is relaxed with density functional theory in a plane-wave PAW code, using r²SCAN0, a hybrid of r²SCAN with a quarter of exact exchange, with spin. DFT starts from a learned potential's guess (PET-MAD or PET-OMat) where that lies near the starting structure, and from the starting structure too where the guess goes far. A few collinear magnetic orders are tried wherever a moment survives, and the relaxation keeps the starting symmetry unless such an order lowers it. All this is at 0 K, for perfectly ordered crystals, without zero-point energy, spin–orbit coupling, a Hubbard U or long-range dispersion forces. Here r²SCAN relaxes each crystal first and searches its magnetic orders. r²SCAN0 then relaxes it again on a coarser k-mesh, and its energy is corrected to the usual mesh by the change that r²SCAN shows between the two. In HSE06, where we tested it, that leaves an error of about 2 meV per atom in an insulator, and up to 20 in a metal. Where both functionals give a crystal no moments and a gap of over 0.15 eV, and r²SCAN shows that the coarser mesh displaces its structure, that is corrected in the same way."}, "notes": ["Yb's 4f electrons are in the valence. Functionals often place such levels poorly, and we haven't tested r²SCAN0 on them."], "structure": {"cell": {"a": 8.366}, "sites": [["Ba", "8c", 0.25, 0.25, 0.25], ["Yb", "4a", 0, 0, 0], ["Ta", "4b", 0.5, 0.5, 0.5], ["O", "24e", 0.263, 0, 0]], "relaxed_in": "r²SCAN0", "starting_structure": "a measured one from the Crystallography Open Database", "before_relaxation": {"space_group": "Fm-3m", "cell": {"a": 8.39}, "sites": [["Ba", "8c", 0.25, 0.25, 0.25], ["Yb", "4a", 0, 0, 0], ["Ta", "4b", 0.5, 0.5, 0.5], ["O", "24e", 0.263, 0, 0]]}}, "values": {"volume_Å3_per_atom": 14.64, "density_g_per_cm3": 8.22, "formation_energy_eV_per_atom": -3.531, "band_gap_eV": 6.18, "least_direct_gap_eV": 6.18, "magnetic_order": "ferromagnetic", "net_spin_moment_μB_per_formula_unit": 1.0, "largest_atomic_spin_moment_μB": 0.99}, "measured": ["Measured at an unlisted temperature: a = 8.390 Å (Taira and Hinatsu, Journal of Solid State Chemistry 150, 31, 2000; COD 1522005). The relaxed volume is 0.9% smaller. In the measured cell, the relaxed fractional coordinates put every atom within 0.01 Å of its measured place."], "notes_on_the_results": {"notes": ["Relaxed Ba₂YbTaO₆: space group Fm-3m, 10 atoms in the primitive cell, 14.64 Å³ per atom, 8.22 g/cm³", "Neighbours: Ba has 12 O at 2.96 Å [BaO₁₂ cuboctahedron]. Yb has 6 O at 2.20 Å [YbO₆ octahedron]. Ta has 6 O at 1.98 Å [TaO₆ octahedron]. O has 1 Ta at 1.98 Å, 1 Yb at 2.20 Å and 4 Ba at 2.96 Å. The shortest Ba–Yb distance is 3.62 Å and Ba–Ta 3.62 Å.", "Formation energy: −3.531 eV per atom, from bcc Ba (space group Im-3m), fcc Yb (space group Fm-3m), bcc Ta (space group Im-3m) and O₂ molecules.", "Magnetism: ferromagnetic, with a net moment of 1.00 μB per formula unit (μ₀M = 0.080 T). The moments within atomic spheres, whose radii are about 0.4 of each atom's shortest bond and so grow with it, are Yb 0.99 μB. r²SCAN searched the magnetic orders from 11 collinear starts, and its best with opposed spins was then relaxed in r²SCAN0 too. In r²SCAN0 that lies 1.8 meV per Yb above parallel spins. The hybrid's coarser k-mesh shifts r²SCAN's own difference between the two by 286 meV per Yb, and may shift the hybrid's by much of that. So that difference isn't given as the energy between orders. In r²SCAN itself, the best order with opposed spins lies 1.1 meV per Yb above parallel spins.", "The d or f electrons can settle in several states. Started from orbitals that a U had ordered, they end 206 meV per atom lower than from the usual start, before r²SCAN0 moves any atom, and that state is given. The U itself isn't in the result.", "r²SCAN had relaxed the crystal to 14.81 Å³ per atom.", "Band gap (r²SCAN0): 6.18 eV, direct, at Γ. Both edges belong to the majority spin. On this structure r²SCAN's gap is 0.88 eV, from Γ to L, and its least direct gap within one spin is 1.06 eV."]}, "run_times": {"this_calculation": ["r²SCAN single point, 17 runs: from 4 s (10 atoms, 5×5×5 k-mesh, light settings) to 3.4 min (20 atoms, 32 k-points, spin-polarised) on 4 vCPUs (Intel Xeon), summing to 13 min.", "r²SCAN single point, 5 runs (20 atoms, spin-polarised): from 16 s (64 k-points, light settings) to 2.0 min (160 k-points) on 16 vCPUs, summing to 5.8 min.", "r²SCAN relaxation, 3 runs (spin-polarised): from 27 s (10 atoms, 7×7×7 k-mesh, 6 steps) to 83 s (20 atoms, 150 k-points, 6 steps) on 16 vCPUs, summing to 2.5 min.", "r²SCAN0 single point, 5 runs (spin-polarised): from 29 s (10 atoms, 4×4×4 k-mesh) to 7.4 min (20 atoms, 32 k-points) on 16 vCPUs (AMD EPYC), summing to 15 min.", "PBEsol+U single point, 3 runs (spin-polarised): from 20 s (10 atoms, 16 k-points) to 5.7 min (20 atoms, 15 k-points) on 4 vCPUs (Intel Xeon), summing to 6.5 min.", "r²SCAN0 relaxation, 2 runs (spin-polarised): 5.0 min (10 atoms, 4×4×4 k-mesh, 5 steps) and 42 min (20 atoms, 32 k-points, 6 steps) on 16 vCPUs (AMD EPYC).", "r²SCAN single point with band energies, 2 runs (10 atoms, 7×7×7 k-mesh, spin-polarised): 10 s (bands at 35 k-points) and 13 s (bands at 102 k-points) on 16 vCPUs (AMD EPYC).", "r²SCAN0 single point with band energies (10 atoms, 4×4×4 k-mesh, bands at 2 k-points, spin-polarised): 50 s on 16 vCPUs (AMD EPYC).", "Together these used 20 vCPU-hours."]}}